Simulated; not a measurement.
{"material": "monolayer SnO on Pt(111)", "family": "contacts to monolayer semiconductors", "design": {"channel": "SnO", "contact": "Pt", "face": null}, "system": "monolayer SnO on Pt(111)", "channel": "SnO", "contact": "Pt", "contact_structure": "fcc", "contact_face": "(111)", "method": "One unstrained sheet on a slab of the contact, relaxed in r²SCAN+rVV10 by our DFT code, with 0.1 eV of Gaussian smearing, from a structure that the learned potential PET-MAD had chosen and relaxed. The free sheet's HSE06 band edges, with spin–orbit shifts from r²SCAN in VASP, are placed by the electrostatic potential at the sheet's innermost atoms. The values are the cells' weighted mean.", "check_against_measurements": {"summary": "Against published spectra of 18 monolayers on clean conductors (such as those of Bruix et al.), hole barriers were 0.20 eV off (root mean square, and 0.64 at worst), and the change from one channel to another 0.13 eV off, while three monolayer transistors' electron barriers (Xing et al. and Liu et al.) were 0.16 to 0.63 eV under the calculated ones. The change from one contact to another is much less sure: in those spectra it was 0.23 eV off, no better than predicting no change (0.20), and in devices, mostly of thicker flakes that were calculated as one sheet, it was 0.34 eV off against 0.42, a gain that rests on one laboratory's series, with only 5 of 14 large calculated changes measured at half their size or more. One more measured contact gave no result, as its relaxation didn't settle. A later comparison, with one spectrum each of MoSSe, WSSe, PtTe₂, phosphorene, arsenene and PbI₂ (such as that of Sakano et al.), was worse: their hole barriers were 0.38 eV off (0.73 for phosphorene), and a change of channel 0.41 eV, against 0.73 for predicting none. Beyond those, only the dichalcogenides of Mo and W, PtSe₂, InSe and GaSe were compared. The other properties, the metallic compounds and most of the other contacts weren't.", "properties": {"electron barrier": {"bar": "missed, with an error of 0.23 eV in a change of contact in spectra, against 0.20 for predicting no change, though it met the bar in devices and, over all the spectra, for a change of channel", "least_change_taken_as_resolved": "0.45 eV"}, "hole barrier": {"bar": "missed, with an error of 0.23 eV in a change of contact in spectra, against 0.20 for predicting no change, though it met the bar in devices and, over all the spectra, for a change of channel", "least_change_taken_as_resolved": "0.45 eV"}}, "failed": {"a barrier's change between two contacts, against spectra": "an error in a change of 0.23 eV, against a bar of 0.40 and 0.20 for predicting no change, though it beat that against devices"}}, "limits": "This is an ideal, clean and static contact to an undoped sheet, unlike a metal that is evaporated straight onto one. The free sheet's edges are moved rigidly, which leaves out the contact's screening of the gap and the mixing of their states. Barriers read from transistors can be far lower. Only pure Fe, Co and Ni have spin, and no charge density wave is looked for, though a contact's free top layer can relax into one. The sheet can shift one thin slab's work function by up to about 0.3 eV.", "caution": "Some of these results are doubtful; see the notes after them.", "definitions": "The electron barrier is the sheet's conduction edge less the Fermi level, and the hole barrier the Fermi level less its valence edge. The spacing is between the two facing planes of atoms. The work of separation parts the two without letting either relax.", "free_sheet": {"structure": "litharge type", "lattice_A": [3.755, 3.755], "ionisation_energy_eV": 6.131, "electron_affinity_eV": 2.143}, "values": {"electron_barrier_eV": 1.753, "hole_barrier_eV": 2.236, "work_function_of_slab_underside_eV": 5.869, "vacuum_level_change_on_adding_sheet_eV": -1.861, "rigid_work_of_separation_J_per_m2": 2.481, "spacing_between_outer_planes_A": 2.211}, "cells": [{"contact_thickness": "4 planes", "contact_strains": [0.0125, -0.0258], "area_A2": 98.69, "weight": 0.5, "values": {"electron_barrier_eV": 1.742, "hole_barrier_eV": 2.247, "work_function_of_slab_underside_eV": 5.862, "vacuum_level_change_on_adding_sheet_eV": -1.867, "rigid_work_of_separation_J_per_m2": 2.396, "spacing_between_outer_planes_A": 2.212}, "largest_force_eV_per_A": 0.015, "structure_from_learned_potential": {"cell_A": [[3.755, 7.51, 0.0], [-11.265, 3.755, 0.0], [0.0, 0.0, 25.62]], "symbols": ["Sn", "Sn", "O", "O", "Sn", "Sn", "O", "O", "Sn", "Sn", "O", "O", "Sn", "Sn", "O", "O", "Sn", "Sn", "O", "O", "Sn", "Sn", "O", "O", "Sn", "Sn", "O", "O", "Pt", "Pt", "Pt", "Pt", "Pt", "Pt", "Pt", "Pt", "Pt", "Pt", "Pt", "Pt", "Pt", "Pt", "Pt", "Pt", "Pt", "Pt", "Pt", "Pt", "Pt", "Pt", "Pt", "Pt", "Pt", "Pt", "Pt", "Pt", "Pt", "Pt", "Pt", "Pt", "Pt", "Pt", "Pt", "Pt", "Pt", "Pt", "Pt", "Pt", "Pt", "Pt", "Pt", "Pt", "Pt", "Pt", "Pt", "Pt", "Pt", "Pt", "Pt", "Pt", "Pt", "Pt", "Pt", "Pt", "Pt", "Pt", "Pt", "Pt"], "positions_A": [[-9.207, 4.552, 18.567], [-7.25, 6.463, 16.407], [-9.139, 6.451, 17.434], [-7.252, 4.594, 17.46], [-9.182, 8.33, 18.591], [-7.28, 10.108, 16.214], [-9.165, 10.147, 17.346], [-7.247, 8.333, 17.47], [-5.322, 4.588, 18.589], [-3.417, 6.468, 16.226], [-5.361, 6.471, 17.43], [-3.47, 4.626, 17.403], [-5.288, 8.368, 18.562], [-3.478, 10.33, 16.218], [-5.373, 10.22, 17.345], [-3.453, 8.356, 17.342], [-1.667, 0.76, 18.536], [0.167, 2.686, 16.246], [-1.662, 2.711, 17.462], [0.206, 0.812, 17.368], [-1.625, 4.589, 18.62], [0.196, 6.4, 16.204], [-1.596, 6.449, 17.425], [0.218, 4.535, 17.408], [-1.584, 8.393, 18.52], [0.324, 10.27, 16.214], [-1.586, 10.278, 17.347], [0.255, 8.329, 17.316], [0.015, 0.048, 13.952], [1.299, 2.514, 13.959], [-1.502, 2.266, 14.135], [-4.282, 1.973, 13.927], [2.519, 5.024, 14.073], [-0.234, 4.749, 14.068], [-3.021, 4.508, 14.096], [-5.774, 4.231, 14.07], [-8.515, 3.992, 14.068], [1.043, 7.289, 13.944], [-1.748, 6.995, 14.107], [-4.561, 6.745, 13.957], [-7.265, 6.499, 13.948], [-3.27, 9.199, 13.934], [-6.008, 9.011, 14.058], [-7.426, 9.679, 11.644], [-9.93, 4.673, 11.644], [-1.418, 0.668, 11.644], [-0.417, 7.927, 11.644], [-8.678, 7.176, 11.644], [-0.167, 3.171, 11.644], [-2.92, 2.92, 11.644], [-5.674, 2.67, 11.644], [-4.673, 9.93, 11.644], [1.085, 5.674, 11.644], [-1.669, 5.424, 11.644], [-4.422, 5.173, 11.644], [-7.176, 4.923, 11.644], [-3.171, 7.677, 11.644], [-5.924, 7.426, 11.644], [-7.343, 8.094, 9.331], [-6.091, 10.597, 9.331], [2.42, 6.592, 9.331], [-0.334, 6.342, 9.331], [-8.594, 5.591, 9.331], [-0.083, 1.585, 9.331], [-2.837, 1.335, 9.331], [-1.836, 8.594, 9.331], [-4.589, 8.344, 9.331], [1.168, 4.089, 9.331], [-1.585, 3.838, 9.331], [-4.339, 3.588, 9.331], [-7.092, 3.338, 9.331], [-3.087, 6.091, 9.331], [-5.841, 5.841, 9.331], [-7.259, 6.508, 7.0], [-6.008, 9.012, 7.0], [2.503, 5.006, 7.0], [-0.25, 4.756, 7.0], [-8.511, 4.005, 7.0], [0.0, 0.0, 7.0], [1.001, 7.259, 7.0], [-1.752, 7.009, 7.0], [-4.506, 6.759, 7.0], [1.252, 2.503, 7.0], [-1.502, 2.253, 7.0], [-4.256, 2.003, 7.0], [-3.254, 9.262, 7.0], [-3.004, 4.506, 7.0], [-5.758, 4.256, 7.0]]}, "structure_after_dft": {"cell_A": [[3.755, 7.51, 0.0], [-11.265, 3.755, 0.0], [0.0, 0.0, 25.62]], "symbols": ["Sn", "Sn", "O", "O", "Sn", "Sn", "O", "O", "Sn", "Sn", "O", "O", "Sn", "Sn", "O", "O", "Sn", "Sn", "O", "O", "Sn", "Sn", "O", "O", "Sn", "Sn", "O", "O", "Pt", "Pt", "Pt", "Pt", "Pt", "Pt", "Pt", "Pt", "Pt", "Pt", "Pt", "Pt", "Pt", "Pt", "Pt", "Pt", "Pt", "Pt", "Pt", "Pt", "Pt", "Pt", "Pt", "Pt", "Pt", "Pt", "Pt", "Pt", "Pt", "Pt", "Pt", "Pt", "Pt", "Pt", "Pt", "Pt", "Pt", "Pt", "Pt", "Pt", "Pt", "Pt", "Pt", "Pt", "Pt", "Pt", "Pt", "Pt", "Pt", "Pt", "Pt", "Pt", "Pt", "Pt", "Pt", "Pt", "Pt", "Pt", "Pt", "Pt"], "positions_A": [[-9.221, 4.553, 18.539], [-7.248, 6.465, 16.387], [-9.141, 6.457, 17.417], [-7.257, 4.606, 17.456], [-9.173, 8.342, 18.567], [-7.278, 10.098, 16.16], [-9.167, 10.153, 17.314], [-7.242, 8.335, 17.447], [-5.321, 4.6, 18.573], [-3.387, 6.474, 16.209], [-5.355, 6.475, 17.411], [-3.45, 4.646, 17.405], [-5.277, 8.381, 18.53], [-3.47, 10.362, 16.165], [-5.369, 10.225, 17.316], [-3.435, 8.363, 17.32], [-1.667, 0.767, 18.498], [0.163, 2.705, 16.219], [-1.657, 2.725, 17.452], [0.202, 0.818, 17.328], [-1.608, 4.596, 18.62], [0.194, 6.406, 16.167], [-1.568, 6.46, 17.437], [0.225, 4.539, 17.391], [-1.571, 8.418, 18.491], [0.336, 10.303, 16.179], [-1.581, 10.305, 17.315], [0.261, 8.352, 17.278], [0.015, 0.046, 13.908], [1.3, 2.519, 13.94], [-1.496, 2.273, 14.127], [-4.266, 1.985, 13.903], [2.535, 5.029, 14.068], [-0.226, 4.753, 14.049], [-3.015, 4.512, 14.075], [-5.772, 4.237, 14.07], [-8.509, 3.997, 14.051], [1.046, 7.288, 13.912], [-1.735, 6.997, 14.117], [-4.543, 6.75, 13.945], [-7.254, 6.507, 13.911], [-3.251, 9.214, 13.895], [-5.997, 9.019, 14.032], [-7.426, 9.679, 11.639], [-9.93, 4.673, 11.639], [-1.418, 0.668, 11.639], [-0.417, 7.927, 11.639], [-8.678, 7.176, 11.639], [-0.167, 3.171, 11.639], [-2.92, 2.92, 11.639], [-5.674, 2.67, 11.639], [-4.673, 9.93, 11.639], [1.085, 5.674, 11.639], [-1.669, 5.424, 11.639], [-4.422, 5.173, 11.639], [-7.176, 4.923, 11.639], [-3.171, 7.677, 11.639], [-5.924, 7.426, 11.639], [-7.343, 8.094, 9.347], [-6.091, 10.597, 9.347], [2.42, 6.592, 9.347], [-0.334, 6.342, 9.347], [-8.594, 5.591, 9.347], [-0.083, 1.585, 9.347], [-2.837, 1.335, 9.347], [-1.836, 8.594, 9.347], [-4.589, 8.344, 9.347], [1.168, 4.089, 9.347], [-1.585, 3.838, 9.347], [-4.339, 3.588, 9.347], [-7.092, 3.338, 9.347], [-3.087, 6.091, 9.347], [-5.841, 5.841, 9.347], [-7.259, 6.508, 7.038], [-6.008, 9.012, 7.038], [2.503, 5.006, 7.038], [-0.25, 4.756, 7.038], [-8.511, 4.005, 7.038], [0.0, 0.0, 7.038], [1.001, 7.259, 7.038], [-1.752, 7.009, 7.038], [-4.506, 6.759, 7.038], [1.252, 2.503, 7.038], [-1.502, 2.253, 7.038], [-4.256, 2.003, 7.038], [-3.254, 9.262, 7.038], [-3.004, 4.506, 7.038], [-5.758, 4.256, 7.038]]}}, {"contact_thickness": "5 planes", "contact_strains": [0.0125, -0.0258], "area_A2": 98.69, "weight": 0.5, "values": {"electron_barrier_eV": 1.764, "hole_barrier_eV": 2.225, "work_function_of_slab_underside_eV": 5.876, "vacuum_level_change_on_adding_sheet_eV": -1.856, "rigid_work_of_separation_J_per_m2": 2.566, "spacing_between_outer_planes_A": 2.211}, "largest_force_eV_per_A": 0.013, "structure_from_learned_potential": {"cell_A": [[3.755, 7.51, 0.0], [-11.265, 3.755, 0.0], [0.0, 0.0, 27.933]], "symbols": ["Sn", "Sn", "O", "O", "Sn", "Sn", "O", "O", "Sn", "Sn", "O", "O", "Sn", "Sn", "O", "O", "Sn", "Sn", "O", "O", "Sn", "Sn", "O", "O", "Sn", "Sn", "O", "O", "Pt", "Pt", "Pt", "Pt", "Pt", "Pt", "Pt", "Pt", "Pt", "Pt", "Pt", "Pt", "Pt", "Pt", "Pt", "Pt", "Pt", "Pt", "Pt", "Pt", "Pt", "Pt", "Pt", "Pt", "Pt", "Pt", "Pt", "Pt", "Pt", "Pt", "Pt", "Pt", "Pt", "Pt", "Pt", "Pt", "Pt", "Pt", "Pt", "Pt", "Pt", "Pt", "Pt", "Pt", "Pt", "Pt", "Pt", "Pt", "Pt", "Pt", "Pt", "Pt", "Pt", "Pt", "Pt", "Pt", "Pt", "Pt", "Pt", "Pt", "Pt", "Pt", "Pt", "Pt", "Pt", "Pt", "Pt", "Pt", "Pt", "Pt", "Pt", "Pt", "Pt", "Pt", "Pt"], "positions_A": [[-10.814, 7.88, 20.877], [-9.001, 9.842, 18.531], [-10.896, 9.727, 19.656], [-8.973, 7.864, 19.667], [-10.979, 11.573, 20.879], [-9.019, 13.483, 18.721], [-10.908, 13.473, 19.745], [-9.025, 11.616, 19.777], [-7.104, 7.91, 20.84], [-5.204, 9.791, 18.527], [-7.114, 9.795, 19.662], [-5.267, 7.855, 19.629], [-7.094, 11.613, 20.907], [-5.178, 13.491, 18.548], [-7.132, 13.492, 19.745], [-5.235, 11.652, 19.729], [-3.438, 4.09, 20.904], [-1.537, 5.863, 18.525], [-3.422, 5.914, 19.663], [-1.508, 4.09, 19.78], [-3.429, 7.793, 20.844], [-1.595, 9.715, 18.551], [-3.422, 9.739, 19.758], [-1.558, 7.835, 19.672], [-3.382, 11.608, 20.933], [-1.568, 13.431, 18.518], [-3.351, 13.473, 19.749], [-1.54, 11.56, 19.715], [-0.017, -0.024, 16.388], [1.196, 2.49, 16.272], [-1.507, 2.246, 16.262], [-4.206, 2.015, 16.271], [2.487, 4.945, 16.252], [-0.249, 4.757, 16.374], [-2.987, 4.525, 16.393], [-5.741, 4.251, 16.388], [-8.528, 4.008, 16.416], [0.997, 7.25, 16.384], [-1.736, 7.06, 16.26], [-4.463, 6.79, 16.257], [-7.256, 6.495, 16.428], [-3.256, 9.278, 16.436], [-6.035, 8.982, 16.242], [-7.426, 9.679, 13.953], [-9.93, 4.673, 13.953], [-1.418, 0.668, 13.953], [-0.417, 7.927, 13.953], [-8.678, 7.176, 13.953], [-0.167, 3.171, 13.953], [-2.92, 2.92, 13.953], [-5.674, 2.67, 13.953], [-4.673, 9.93, 13.953], [1.085, 5.674, 13.953], [-1.669, 5.424, 13.953], [-4.422, 5.173, 13.953], [-7.176, 4.923, 13.953], [-3.171, 7.677, 13.953], [-5.924, 7.426, 13.953], [-7.343, 8.094, 11.632], [-6.091, 10.597, 11.632], [2.42, 6.592, 11.632], [-0.334, 6.342, 11.632], [-8.594, 5.591, 11.632], [-0.083, 1.585, 11.632], [-2.837, 1.335, 11.632], [-1.836, 8.594, 11.632], [-4.589, 8.344, 11.632], [1.168, 4.089, 11.632], [-1.585, 3.838, 11.632], [-4.339, 3.588, 11.632], [-7.092, 3.338, 11.632], [-3.087, 6.091, 11.632], [-5.841, 5.841, 11.632], [-7.259, 6.508, 9.335], [-6.008, 9.012, 9.335], [2.503, 5.006, 9.335], [-0.25, 4.756, 9.335], [-8.511, 4.005, 9.335], [0.0, 0.0, 9.335], [1.001, 7.259, 9.335], [-1.752, 7.009, 9.335], [-4.506, 6.759, 9.335], [1.252, 2.503, 9.335], [-1.502, 2.253, 9.335], [-4.256, 2.003, 9.335], [-3.254, 9.262, 9.335], [-3.004, 4.506, 9.335], [-5.758, 4.256, 9.335], [-7.176, 4.923, 7.0], [-5.924, 7.426, 7.0], [-8.678, 7.176, 7.0], [-0.167, 3.171, 7.0], [-4.673, 9.93, 7.0], [-7.426, 9.679, 7.0], [1.085, 5.674, 7.0], [-1.669, 5.424, 7.0], [-4.422, 5.173, 7.0], [-9.93, 4.673, 7.0], [-1.418, 0.668, 7.0], [-0.417, 7.927, 7.0], [-3.171, 7.677, 7.0], [-2.92, 2.92, 7.0], [-5.674, 2.67, 7.0]]}, "structure_after_dft": {"cell_A": [[3.755, 7.51, 0.0], [-11.265, 3.755, 0.0], [0.0, 0.0, 27.933]], "symbols": ["Sn", "Sn", "O", "O", "Sn", "Sn", "O", "O", "Sn", "Sn", "O", "O", "Sn", "Sn", "O", "O", "Sn", "Sn", "O", "O", "Sn", "Sn", "O", "O", "Sn", "Sn", "O", "O", "Pt", "Pt", "Pt", "Pt", "Pt", "Pt", "Pt", "Pt", "Pt", "Pt", "Pt", "Pt", "Pt", "Pt", "Pt", "Pt", "Pt", "Pt", "Pt", "Pt", "Pt", "Pt", "Pt", "Pt", "Pt", "Pt", "Pt", "Pt", "Pt", "Pt", "Pt", "Pt", "Pt", "Pt", "Pt", "Pt", "Pt", "Pt", "Pt", "Pt", "Pt", "Pt", "Pt", "Pt", "Pt", "Pt", "Pt", "Pt", "Pt", "Pt", "Pt", "Pt", "Pt", "Pt", "Pt", "Pt", "Pt", "Pt", "Pt", "Pt", "Pt", "Pt", "Pt", "Pt", "Pt", "Pt", "Pt", "Pt", "Pt", "Pt", "Pt", "Pt", "Pt", "Pt", "Pt"], "positions_A": [[-10.79, 7.895, 20.835], [-8.982, 9.879, 18.469], [-10.884, 9.737, 19.618], [-8.946, 7.871, 19.63], [-10.984, 11.576, 20.84], [-9.007, 13.488, 18.697], [-10.895, 13.481, 19.72], [-9.017, 11.628, 19.76], [-7.084, 7.929, 20.8], [-5.184, 9.821, 18.49], [-7.095, 9.818, 19.628], [-5.254, 7.866, 19.585], [-7.085, 11.627, 20.884], [-5.139, 13.495, 18.517], [-7.12, 13.499, 19.719], [-5.214, 11.674, 19.721], [-3.42, 4.099, 20.874], [-1.526, 5.847, 18.459], [-3.414, 5.911, 19.622], [-1.491, 4.093, 19.751], [-3.423, 7.794, 20.8], [-1.597, 9.732, 18.518], [-3.421, 9.752, 19.749], [-1.557, 7.847, 19.629], [-3.366, 11.616, 20.928], [-1.562, 13.428, 18.477], [-3.323, 13.479, 19.747], [-1.531, 11.558, 19.703], [0.0, -0.015, 16.369], [1.234, 2.497, 16.251], [-1.48, 2.26, 16.224], [-4.192, 2.022, 16.252], [2.52, 4.964, 16.213], [-0.225, 4.768, 16.337], [-2.954, 4.534, 16.366], [-5.717, 4.259, 16.369], [-8.505, 4.012, 16.395], [1.025, 7.258, 16.346], [-1.719, 7.062, 16.216], [-4.452, 6.788, 16.225], [-7.23, 6.5, 16.419], [-3.232, 9.285, 16.415], [-6.002, 8.998, 16.216], [-7.426, 9.679, 13.934], [-9.93, 4.673, 13.934], [-1.418, 0.668, 13.934], [-0.417, 7.927, 13.934], [-8.678, 7.176, 13.934], [-0.167, 3.171, 13.934], [-2.92, 2.92, 13.934], [-5.674, 2.67, 13.934], [-4.673, 9.93, 13.934], [1.085, 5.674, 13.934], [-1.669, 5.424, 13.934], [-4.422, 5.173, 13.934], [-7.176, 4.923, 13.934], [-3.171, 7.677, 13.934], [-5.924, 7.426, 13.934], [-7.343, 8.094, 11.64], [-6.091, 10.597, 11.64], [2.42, 6.592, 11.64], [-0.334, 6.342, 11.64], [-8.594, 5.591, 11.64], [-0.083, 1.585, 11.64], [-2.837, 1.335, 11.64], [-1.836, 8.594, 11.64], [-4.589, 8.344, 11.64], [1.168, 4.089, 11.64], [-1.585, 3.838, 11.64], [-4.339, 3.588, 11.64], [-7.092, 3.338, 11.64], [-3.087, 6.091, 11.64], [-5.841, 5.841, 11.64], [-7.259, 6.508, 9.362], [-6.008, 9.012, 9.362], [2.503, 5.006, 9.362], [-0.25, 4.756, 9.362], [-8.511, 4.005, 9.362], [0.0, 0.0, 9.362], [1.001, 7.259, 9.362], [-1.752, 7.009, 9.362], [-4.506, 6.759, 9.362], [1.252, 2.503, 9.362], [-1.502, 2.253, 9.362], [-4.256, 2.003, 9.362], [-3.254, 9.262, 9.362], [-3.004, 4.506, 9.362], [-5.758, 4.256, 9.362], [-7.176, 4.923, 7.053], [-5.924, 7.426, 7.053], [-8.678, 7.176, 7.053], [-0.167, 3.171, 7.053], [-4.673, 9.93, 7.053], [-7.426, 9.679, 7.053], [1.085, 5.674, 7.053], [-1.669, 5.424, 7.053], [-4.422, 5.173, 7.053], [-9.93, 4.673, 7.053], [-1.418, 0.668, 7.053], [-0.417, 7.927, 7.053], [-3.171, 7.677, 7.053], [-2.92, 2.92, 7.053], [-5.674, 2.67, 7.053]]}}], "notes_on_the_results": {"notes": ["the sheet is bound by over 2 J/m², so mixed states probably fill its gap, and the barriers only say where the free sheet's edges would lie"]}, "run_times": ["starting structure from the learned potential PET-MAD, 2 runs (88 to 103 atoms): 114 to 115 s each on 16 vCPUs (AMD EPYC).", "r²SCAN+rVV10 relaxation in our DFT code (88 atoms): 800 s on 16 vCPUs (Intel Xeon).", "r²SCAN+rVV10 single point in our DFT code, 2 runs (88 to 103 atoms): 144 to 183 s each on 60 vCPUs (AMD EPYC, Intel Xeon).", "r²SCAN+rVV10 single points on the whole and its two parts in our DFT code (88 atoms): 230 s on 16 vCPUs (AMD EPYC).", "r²SCAN+rVV10 relaxation in our DFT code (103 atoms): 319 s on 60 vCPUs (Intel Xeon).", "r²SCAN+rVV10 single points on the whole and its two parts in our DFT code (103 atoms): 217 s on 60 vCPUs (AMD EPYC)."]}